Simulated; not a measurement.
{"formula": "Sr4SbAsBr2", "space_group": "P2/m", "property": "spin–orbit splittings at the band edges", "method": {"name": "r²SCAN with spin–orbit coupling", "program": "dft", "known_error": "In our tests on 11 semiconductors with no atom heavier than tellurium, r²SCAN's split-off energies were typically 5% under the measured ones (in Carrier and Wei, arXiv:cond-mat/0403409), while its gaps are usually too narrow, and its spin splittings have had only one test against measurement (Sakano et al., arXiv:1205.3005)."}, "notes": ["The bands, and so the gap, were made self-consistent with spin–orbit coupling, with no atom moved.", "The crystal has an inversion, which with time reversal keeps every level twofold, so no band's spins are split.", "The remaining notes are on the crystal's structure and ground state.", "The gap in r²SCAN+rVV10 is typically 20 to 30% too narrow, by our tests."], "structure": {"cell": {"a": 7.806, "b": 4.648, "c": 8.074, "beta": 110.2}, "sites": [["Sr", "2m", 0.2196, 0, 0.7311], ["Sr", "2n", 0.2234, 0.5, 0.2518], ["Sb", "1a", 0, 0, 0], ["As", "1f", 0, 0.5, 0.5], ["Br", "1e", 0.5, 0.5, 0], ["Br", "1g", 0.5, 0, 0.5]], "relaxed_in": "r²SCAN+rVV10", "starting_structure": "a calculated one from the Alexandria database"}, "values": {"r²SCAN_gap_without_the_coupling_eV": 1.33, "r²SCAN_gap_with_the_coupling_eV": 1.26, "valence_top_at": "Γ", "conduction_bottom_at": "Γ", "valence_spin_splitting_meV": 0, "valence_spin_splitting_coefficient_α_eV_Å": 0, "conduction_spin_splitting_meV": 0, "conduction_spin_splitting_coefficient_α_eV_Å": 0}, "ground_state": {"method": "r²SCAN+rVV10", "program": "dft", "energy_above_hull_meV_per_atom": 35, "magnetic_order": "none"}, "notes_on_the_results": {"notes": ["Without the coupling, neither edge is a threefold level that lies clear of the other bands, so no split-off energy is given."]}, "run_times": {"this_property": ["r²SCAN single point, 2 runs (8 atoms): 15 s (36 k-points) and 26 s (128 k-points) on 4 vCPUs (Intel Xeon).", "r²SCAN single point with band energies, 2 runs (8 atoms, 36 k-points): 19 s (bands at 18 k-points) and 28 s (bands at 96 k-points) on 4 vCPUs (Intel Xeon).", "r²SCAN+SOC single point with band energies (8 atoms, 36 k-points, with a search for the band edges over many further k-points): 15 s on 16 vCPUs (Intel Xeon).", "Together these used 9.9 vCPU-minutes."]}}